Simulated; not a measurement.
{"formula": "SrZnO2", "space_group": "Pnma", "property": "Seebeck coefficient against doping and temperature", "of": {"carriers": "holes"}, "method": {"name": "Boltzmann equation at a constant relaxation time, on HSE06's bands with spin–orbit coupling, as our own script fitted them to its levels and r²SCAN's", "program": "The DFT code and BoltzTraP2 26.3.1", "known_error": "In our only tests with gaps over 1 eV in r²SCAN, on three oxides and TiCoSb, whose gaps reach 2.2 eV, it fell short of all 14 measured coefficients, typically by a third. Our checks add no k-points between the lines that a note describes, so a value can occasionally be off by several times what they show, above all where many bands cross near an edge, as in a supercell."}, "notes": ["Each mass is that of one parabolic band with as many holes and the same conductivity or Seebeck coefficient.", "While one sign of carrier conducts, the coefficient depends on how the relaxation time changes with energy, and not on its length. The second set of values has scattering in proportion to the density of states, which in doped crystals missed measurements by more, nearly always falling short, and sometimes had the wrong sign.", "Doping only moves the Fermi level in the static crystal's bands, which is crude at 10²¹ per cm³. Phonon drag and polarons are left out, and whether the crystal can be so doped or so heated isn't calculated.", "The remaining notes are on the crystal's structure and ground state.", "The gap in r²SCAN is typically 20 to 30% too narrow, by our tests."], "caution": "Some of these results are doubtful; see the notes after them.", "structure": {"cell": {"a": 5.818, "b": 3.337, "c": 11.331}, "sites": [["Sr", "4c", 0.1924, 0.25, 0.1311], ["Zn", "4c", 0.2935, 0.25, 0.8689], ["O", "4c", 0.049, 0.25, 0.7418], ["O", "4c", 0.2619, 0.25, 0.4585]], "relaxed_in": "r²SCAN", "starting_structure": "a measured one from the Crystallography Open Database"}, "values": {"net_doping_per_cm3": [1e+18, 1e+19, 1e+20, 1e+21], "seebeck_coefficient_microvolt_per_K": {"300 K": [688, 489, 293, 106], "600 K": [758, 560, 362, 169], "900 K": [802, 604, 406, 212]}, "seebeck_coefficient_with_scattering_by_density_of_states_microvolt_per_K": {"300 K": [652, 455, 264, 92], "600 K": [730, 532, 334, 141], "900 K": [767, 568, 370, 174]}, "seebeck_coefficient_by_axis_microvolt_per_K": {"a": {"300 K": [684, 486, 290, 100], "600 K": [748, 550, 351, 156], "900 K": [786, 587, 389, 193]}, "b": {"300 K": [716, 517, 321, 138], "600 K": [801, 603, 405, 211], "900 K": [851, 653, 455, 259]}, "c": {"300 K": [null, null, null, 164], "600 K": [849, 651, 454, 268], "900 K": [898, 699, 501, 300]}}, "conductivity_over_relaxation_time_1e18_per_ohm_m_s": {"300 K": [0.014, 0.14, 1.4, 13], "600 K": [0.013, 0.13, 1.3, 12], "900 K": [0.012, 0.12, 1.2, 11]}, "conductivity_over_relaxation_time_by_axis_1e18_per_ohm_m_s": {"a": {"300 K": [0.036, 0.36, 3.6, 34], "600 K": [0.032, 0.32, 3.2, 30], "900 K": [0.028, 0.28, 2.8, 26]}, "b": {"300 K": [0.0042, 0.042, 0.43, 4.9], "600 K": [0.0052, 0.052, 0.53, 5.7], "900 K": [0.006, 0.06, 0.6, 6.3]}, "c": {"300 K": [null, null, null, 0.92], "600 K": [0.0013, 0.013, 0.13, 1.6], "900 K": [0.0019, 0.019, 0.19, 2.2]}}, "fermi_level_below_the_valence_band_top_eV": {"300 K": [-0.14, -0.08, -0.02, 0.07], "600 K": [-0.34, -0.22, -0.1, 0.05], "900 K": [-0.55, -0.37, -0.19, 0.01]}, "conductivity_mass_in_electron_masses": {"300 K": [2.0, 2.0, 2.1, 2.1], "600 K": [2.2, 2.2, 2.2, 2.3], "900 K": [2.4, 2.4, 2.4, 2.5]}, "seebeck_mass_in_electron_masses": {"300 K": [4.5, 4.5, 4.5, 3.9], "600 K": [3.9, 3.9, 3.9, 3.7], "900 K": [3.6, 3.6, 3.6, 3.5]}, "highest_power_factor_over_relaxation_time_1e10_W_per_m_K2_s": {"300 K": 17, "600 K": 35, "900 K": 51}, "doping_at_that_power_factor_per_cm3": {"300 K": 5e+20, "600 K": 1e+21, "900 K": 1e+21}, "seebeck_coefficient_at_that_power_factor_microvolt_per_K": {"300 K": 164, "600 K": 169, "900 K": 212}, "gap_of_these_bands_eV": 3.85}, "ground_state": {"method": "r²SCAN", "program": "dft", "energy_above_hull_meV_per_atom": 0, "magnetic_order": "none"}, "notes_on_the_results": {"notes": ["The bands are r²SCAN's, corrected by a fit to HSE06's own levels at 39 k-points. Near the edges the fit misses a point that is left out of it by about 4 meV, on average.", "The bands have a gap of 3.85 eV, against a gap of 2.78 eV in r²SCAN with spin–orbit coupling.", "Within 0.3 eV of their top, the valence bands have maxima at Γ (one valley), at the zone-boundary point k = (0, 0, 0.5) (one valley, 0.02 eV lower), at Γ (one valley, 0.10 eV lower) and at Γ (one valley, 0.28 eV lower). Here k is in the reciprocal axes of the conventional cell. Valleys with a barrier of under 15 meV between them count as one. Where two bands cross, the interpolation can make the crossing look like a valley.", "The sums count the calculated bands' states within 1.2 eV of the band edges, with BoltzTraP2's limit on the Fermi function's argument (fd._FD_XMAX) set to 60. For the second set, our script finds the mean squared velocity at each energy in bins of 0.005 meV, on up to eight randomly shifted k-meshes.", "BoltzTraP2 interpolated the bands from 725 k-points that symmetry leaves distinct, and misses further points near the edges by about 1 meV. The crystal's lattice planes lie up to 11.3 Å apart, so each k-point near a band edge was put on a line of 16 across the zone, at right angles to those planes. As a check, the sums were repeated with lines of half as many, and with a Fourier series that is smoother from one line to the next, each time with other random shifts. That changes the given tables of Seebeck coefficients and conductivities by 5% or less, with a coefficient's size taken as at least 86 μV/K and at most 500. Any that it changes by over 5%, or doesn't give, is null, as is an axis's coefficient wherever its conductivity is. So is any mass or power factor that rests on one, or itself changes by over 10%, or whose best doping isn't settled.", "The values without an axis are for grains of all orientations side by side. It can conduct under 5% as well along c as it does at best, so the coefficient there is of little use.", "The highest power factor is sought among the dopings of 10¹⁷ to 10²¹ per cm³ that give the coefficient the carriers' own sign, and leave the Fermi level within 0.5 eV of the gap. At 600 and 900 K it is still rising at one of those limits.", "The remaining notes are on the crystal's structure and ground state.", "Learned potentials relaxed some other structures of this formula and put them higher, and DFT didn't calculate them, so one may still be lower."]}, "run_times": {"this_property": ["r²SCAN+SOC single point with band energies, 10 runs (16 atoms, 40 k-points): from 58 s (bands at 9 k-points) to 13 min (bands at 105 k-points) on 16 vCPUs, summing to 41 min.", "Gaussian-process model of a hybrid's correction to the bands, 3 runs: 1 to 2 s each on 4 vCPUs (Intel Xeon), summing to 5 s.", "HSE06+SOC single point with band energies, 2 runs (16 atoms, 20 k-points, light settings): 6.2 min (bands at 12 k-points) and 8.1 min (bands at 18 k-points) on 16 vCPUs (AMD EPYC).", "BoltzTraP2, band interpolation and Boltzmann transport, 3 runs (16 atoms, 15 bands): from 30 s (393 irreducible k-points) to 47 s (725 irreducible k-points) on 4 vCPUs (AMD EPYC), summing to 2.0 min.", "BoltzTraP2, band interpolation and search for valleys (16 atoms, 15 bands, 205 irreducible k-points): 5 s on 4 vCPUs (AMD EPYC).", "Together these used 15 vCPU-hours."]}}